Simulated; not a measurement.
{"series": "Capture at the levels of Au_i in monoclinic HfO₂", "what_changes": "the charge", "about": "These values are gathered from the members' own records, and the series may have further members that aren't given here. A pair of members is compared in the methods that have both. The methods disagree on it if two put it in opposite orders, each by more than any stated margin, and it's otherwise too close to tell if one is within that margin. Signs are counted likewise. A percentage is null where the mean size is within the margin. Agreement between methods doesn't show that they're right.", "quantities": [{"quantity": "the level above the valence band, in eV", "methods_and_checks": ["DFT, in supercells of 120 to 224 sites, with the screened hybrid HSE06, r²SCAN with 1/ε∞ of exact exchange (DD-r²SCAN), the middle-range hybrid HISS and plain r²SCAN. Each has its own band edges and its own curves, along the line between the two charges' minima. A small v is a vacancy. HSE06's levels passed their lab check, missing 55 measured ones, mostly in Si, Ge and GaN, by 0.13 eV on average (10% of the gap), while HISS's and r²SCAN's failed it. HSE06's differences within a host missed by 0.14 eV, nearly their own mean size, its only three in oxides were about 0.4 eV too shallow, and no gate oxide or silicon nitride was checked."], "members": [{"member": "(+3/+2)", "note": "+2 is never the stable charge.", "HSE06": 2.17, "DD-r²SCAN": 2.54, "HISS": 2.72, "r²SCAN": 1.45}, {"member": "(+2/+1)", "note": "+2 is never the stable charge. Its own record has further notes.", "HSE06": 2.1, "DD-r²SCAN": 2.59, "HISS": 2.74, "r²SCAN": 1.4}, {"member": "(+1/0)", "note": "0 is never the stable charge.", "HSE06": 4.1, "DD-r²SCAN": 4.54, "HISS": 4.83, "r²SCAN": 3.19}, {"member": "(0/-1)", "note": "0 is never the stable charge. Its own record has further notes.", "HSE06": 3.58, "DD-r²SCAN": 4.02, "HISS": 4.24, "r²SCAN": 2.72}], "agreement": {"margin": 0.03, "all methods": {"on_each_member's_sign": {"agree": 4, "disagree": 0}, "on_each_pair's_order": {"agree": 5}}, "DD-r²SCAN against HSE06": {"on_each_member's_sign": {"agree": 4, "disagree": 0}, "on_each_pair's_order": {"agree": 5}, "mean_difference": 0.435, "mean_absolute_difference_as_percent_of_the_mean_size": 14.6, "mean_absolute_difference_in_changes_between_members_as_percent_of_their_mean_size": 4.9}, "HISS against HSE06": {"on_each_member's_sign": {"agree": 4, "disagree": 0}, "on_each_pair's_order": {"agree": 5, "disagree": 0}, "mean_difference": 0.645, "mean_absolute_difference_as_percent_of_the_mean_size": 21.6, "mean_absolute_difference_in_changes_between_members_as_percent_of_their_mean_size": 7.6}, "r²SCAN against HSE06": {"on_each_member's_sign": {"agree": 4, "disagree": 0}, "on_each_pair's_order": {"agree": 6, "disagree": 0}, "mean_difference": -0.797, "mean_absolute_difference_as_percent_of_the_mean_size": 26.7, "mean_absolute_difference_in_changes_between_members_as_percent_of_their_mean_size": 10.4}}}, {"quantity": "the mean of the two charges' relaxation energies, in eV", "methods_and_checks": ["DFT, in supercells of 120 to 224 sites, with the screened hybrid HSE06, r²SCAN with 1/ε∞ of exact exchange (DD-r²SCAN), the middle-range hybrid HISS and plain r²SCAN. Each has its own band edges and its own curves, along the line between the two charges' minima. A small v is a vacancy. These missed their lab check: 20 in HSE06, mostly in GaN, were too large by 0.17 eV on average (53% of their mean), as an offset and not a factor, though changes within a host were good to 28%."], "members": [{"member": "(+3/+2)", "note": "+2 is never the stable charge.", "HSE06": 1.36, "DD-r²SCAN": 1.39, "HISS": 1.48, "r²SCAN": 1.22}, {"member": "(+2/+1)", "note": "+2 is never the stable charge. Its own record has further notes.", "HSE06": 1.75, "DD-r²SCAN": 1.82, "HISS": 1.92, "r²SCAN": 1.6}, {"member": "(+1/0)", "note": "0 is never the stable charge.", "HSE06": 1.17, "DD-r²SCAN": 1.23, "HISS": 1.28, "r²SCAN": 1.12}, {"member": "(0/-1)", "note": "0 is never the stable charge. Its own record has further notes.", "HSE06": 1.4, "DD-r²SCAN": 1.45, "HISS": 1.51, "r²SCAN": 1.32}], "agreement": {"margin": 0.03, "all methods": {"on_each_member's_sign": {"agree": 4, "disagree": 0}, "on_each_pair's_order": {"agree": 5, "disagree": 0}}, "DD-r²SCAN against HSE06": {"on_each_member's_sign": {"agree": 4, "disagree": 0}, "on_each_pair's_order": {"agree": 6, "disagree": 0}, "mean_difference": 0.0525, "mean_absolute_difference_as_percent_of_the_mean_size": 3.7, "mean_absolute_difference_in_changes_between_members_as_percent_of_their_mean_size": 7.3}, "HISS against HSE06": {"on_each_member's_sign": {"agree": 4, "disagree": 0}, "on_each_pair's_order": {"agree": 5, "disagree": 0}, "mean_difference": 0.128, "mean_absolute_difference_as_percent_of_the_mean_size": 9.0, "mean_absolute_difference_in_changes_between_members_as_percent_of_their_mean_size": 10.7}, "r²SCAN against HSE06": {"on_each_member's_sign": {"agree": 4, "disagree": 0}, "on_each_pair's_order": {"agree": 6, "disagree": 0}, "mean_difference": -0.105, "mean_absolute_difference_as_percent_of_the_mean_size": 7.4, "mean_absolute_difference_in_changes_between_members_as_percent_of_their_mean_size": 20.2}}}, {"quantity": "the classical barrier to capturing an electron, in eV, where the level is in the gap and the curves give one under 2.5", "methods_and_checks": ["DFT, in supercells of 120 to 224 sites, with the screened hybrid HSE06, r²SCAN with 1/ε∞ of exact exchange (DD-r²SCAN), the middle-range hybrid HISS and plain r²SCAN. Each has its own band edges and its own curves, along the line between the two charges' minima. A small v is a vacancy. These missed their lab check: half of 16 in HSE06 were 0.12 to 2.3 eV where the measured activation energy is under 0.09, so a high one doesn't show that the real capture is slow."], "members": [{"member": "(+3/+2)", "note": "+2 is never the stable charge. DD-r²SCAN's, HISS's and r²SCAN's rest on an extended curve."}, {"member": "(+2/+1)", "note": "+2 is never the stable charge. Its own record has further notes. HSE06's is not found, as the level stops moving."}, {"member": "(+1/0)", "note": "0 is never the stable charge. HSE06's, DD-r²SCAN's, HISS's and r²SCAN's rest on an extended curve.", "HSE06": 0.05, "HISS": 0.04, "r²SCAN": 0.02}, {"member": "(0/-1)", "note": "0 is never the stable charge. Its own record has further notes."}]}, {"quantity": "the classical barrier to capturing a hole, in eV, where the level is in the gap and the curves give one under 2.5", "methods_and_checks": ["DFT, in supercells of 120 to 224 sites, with the screened hybrid HSE06, r²SCAN with 1/ε∞ of exact exchange (DD-r²SCAN), the middle-range hybrid HISS and plain r²SCAN. Each has its own band edges and its own curves, along the line between the two charges' minima. A small v is a vacancy. These missed their lab check: half of 16 in HSE06 were 0.12 to 2.3 eV where the measured activation energy is under 0.09, so a high one doesn't show that the real capture is slow."], "members": [{"member": "(+3/+2)", "note": "+2 is never the stable charge.", "r²SCAN": 0.02}, {"member": "(+2/+1)", "note": "+2 is never the stable charge. Its own record has further notes.", "HSE06": 0.07, "r²SCAN": 0.01}, {"member": "(+1/0)", "note": "0 is never the stable charge."}, {"member": "(0/-1)", "note": "0 is never the stable charge. Its own record has further notes."}]}]}